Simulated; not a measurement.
{"formula": "VCr2B4", "space_group": "Immm", "property": "magnetic moments under pressure", "method": {"name": "r²SCAN, from cells of slightly less and more volume with the shape and atoms relaxed, at 0 K", "program": "dft", "known_error": "In our tests of r²SCAN on three strongly magnetic metals, the net moment's fall with pressure was within 12% of the measured one in two of them, but three times too small in YFe₂, and in 29 crystals whose d ln m/d ln V was 1 or more, another meta-GGA found no magnetic order in half, and typically differed by a factor of two in the rest."}, "notes": ["The remaining notes are on the crystal's structure and ground state.", "r²SCAN puts the magnetic metals Cr, Fe and Co too low in energy beside many of their compounds, so one that has been made can seem unstable, most of all where that element is among its competing phases.", "r²SCAN can give a metal moments that are too large, or that the real one lacks, and can choose the wrong order."], "structure": {"cell": {"a": 2.947, "b": 2.986, "c": 12.99}, "sites": [["V", "2a", 0, 0, 0], ["Cr", "4j", 0.5, 0, 0.186], ["B", "4i", 0, 0, 0.4333], ["B", "4j", 0.5, 0, 0.3604]], "relaxed_in": "r²SCAN", "starting_structure": "a calculated one from the Alexandria database"}, "values": {"log_moment_slope_with_log_volume": 6.66, "hydrostatic_bulk_modulus_GPa": 223}, "ground_state": {"method": "r²SCAN", "program": "dft", "energy_above_hull_meV_per_atom": 4, "magnetic_order": "antiferromagnetic"}, "notes_on_the_results": {"notes": ["With 2% less and more volume (steps of 0.02 in ln V), and the shape and atoms relaxed, in the same magnetic order, the pressure changes by +4.77 and −4.13 GPa, which is a bulk modulus of 223 GPa. Each 1% of volume changes a by 0.24%, b by 0.48% and c by 0.28%.", "The integral of the spin density's size, which is 0.45 μB per atom, changes by −12.98% when squeezed and by +13.67% when stretched, so d ln m/d ln V is 6.66."]}, "run_times": {"this_property": ["r²SCAN relaxation in a fixed cell, 7 runs (14 atoms, 768 k-points, spin-polarised): from 26 s (1 step) to 59 s (4 steps) on 16 vCPUs (AMD EPYC), summing to 5.5 min."]}}